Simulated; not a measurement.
{"formula": "Ca4RhZn", "space_group": "C2/c", "property": "electric field gradients and quadrupole couplings", "method": {"name": "r²SCAN", "program": "dft", "known_error": "In our tests on 74 crystals, 83 quadrupole couplings of various elements lay typically 10% from the measured ones, and within 25% four times in five, though small ones can be far off."}, "notes": ["The gradients are for atoms at rest. Vzz is the tensor's principal value of largest size. A coupling is the size of eQVzz/h, for the isotope's tabulated quadrupole moment Q (Stone, IAEA, INDC(NDS)-0833, 2021). A site's number counts its element's sites in the structure's order."], "caution": "Some of these results are doubtful; see the notes after them.", "structure": {"cell": {"a": 9.269, "b": 13.642, "c": 6.419, "beta": 120.44}, "sites": [["Ca", "8f", 0.1161, 0.1705, 0.0847], ["Ca", "8f", 0.2115, 0.4364, 0.2925], ["Rh", "4e", 0, 0.0009, 0.25], ["Zn", "4e", 0, 0.6359, 0.25]], "relaxed_in": "r²SCAN", "starting_structure": "a calculated one from the Alexandria database"}, "values": {"sites": {"Ca1": {"Vzz_1e21_V_per_m2": -2.07, "asymmetry": 0.11, "isotope": "43Ca", "quadrupole_coupling_size_MHz": 2.04, "highest_NQR_line_MHz": 0.436}, "Ca2": {"Vzz_1e21_V_per_m2": -2.24, "asymmetry": 0.81, "isotope": "43Ca", "quadrupole_coupling_size_MHz": 2.21, "highest_NQR_line_MHz": 0.44}, "Rh": {"Vzz_1e21_V_per_m2": -10.5, "asymmetry": 0.03}, "Zn": {"Vzz_1e21_V_per_m2": -0.68, "asymmetry": 0.54, "Vzz_axis": "along b", "isotope": "67Zn", "quadrupole_coupling_size_MHz": 2.01, "highest_NQR_line_MHz": 0.573}}}, "ground_state": {"method": "r²SCAN", "program": "dft", "energy_above_hull_meV_per_atom": 24, "magnetic_order": "none"}, "notes_on_the_results": {"notes": ["At Zn, a coarser mesh of k-points changes the gradient by 6%.", "At Ca1, Ca2 and Rh, a coarser mesh of k-points may change the gradient by up to a quarter, or by 0.04 × 10²¹ V/m² where it is small.", "Where the asymmetry is near 1, Vzz's sign and axis say little."]}, "run_times": {"this_property": ["r²SCAN single point with electric field gradients, 2 runs (12 atoms): 15 s (288 k-points) and 27 s (576 k-points) on 16 vCPUs (AMD EPYC)."]}}